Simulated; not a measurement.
{"formula": "Cd0.886Zn0.114Se", "space_group": "P6_3mc", "property": "random alloy", "of": {"alloy": "Cd1-xZnxSe", "x": 0.114}, "method": {"name": "r²SCAN+rVV10 on a special quasirandom cell of 88 atoms, at 0 K and without the entropy of mixing; the gap is HSE06's without spin–orbit coupling, self-consistent on one k-point, plus what a dense mesh adds in the end members, and with degenerate band edges averaged", "program": "The DFT code, and icet 4.0 for the arrangement", "known_error": "In our tests on 14 alloys of tetrahedral semiconductors, the gap (with spin–orbit coupling, where that was calculated) was on average 0.2 eV narrower than the measured one (mostly at low temperature); outside the nitrides the bowing was on average 0.1 eV off, and usually too small; and six alloys' interaction parameters lay on average 0.03 eV from those fitted to phase diagrams, usually above."}, "notes": ["The gap with spin–orbit coupling is HSE06's, less the 0.12 eV that the coupling takes from the end members' gaps in r²SCAN+rVV10, in proportion.", "The distances are means over each shared site's 4 nearest atoms.", "The formation energy is relative to hcp Cd, hcp Zn and trigonal Se.", "Our list of phases has no other structure of this formula, so none was compared."], "values": {"band_gap_eV": 1.65, "band_gap_with_spin_orbit_eV": 1.53, "gap_type": "direct", "valence_top_at": "Γ", "conduction_bottom_at": "Γ", "bowing_at_this_x_eV": 0.38, "end_members_gaps_in_this_structure_eV": {"CdSe": 1.58, "ZnSe": 2.52}, "mixing_energy_meV_per_atom": 4.0, "interaction_parameter_eV_per_shared_site": 0.08, "formation_energy_eV_per_atom": -0.733, "density_g_per_cm3": 5.59, "volume_Å3_per_atom": 27.65, "volume_above_vegards_law_percent": -0.1, "mean_nearest_neighbour_distances_Å": {"Cd–Se": 2.64, "Zn–Se": 2.47}}, "structure": {"cell": {"a": 4.276, "c": 6.985}, "sites": [[{"Cd": 0.886, "Zn": 0.114}, "2b", "1/3", "2/3", 0], ["Se", "2b", "1/3", "2/3", 0.3755]], "relaxed_in": "r²SCAN+rVV10", "starting_structure": "one between the relaxed CdSe and ZnSe, both begun in the structure of CdSe, which is a measured one from the Crystallography Open Database"}, "ground_state": {"method": "r²SCAN+rVV10", "program": "dft", "energy_above_hull_meV_per_atom": 4}, "notes_on_the_results": {"notes": ["The structure is the supercell's average, in CdSe's symmetry, and the atoms lie up to 0.23 Å from its sites. A learned potential took the relaxation's first steps, and DFT finished it."]}, "run_times": {"this_property": ["r²SCAN+rVV10 single point, 6 runs (4 atoms): from 7 s (486 k-points) to 16 s (108 k-points, spin-polarised) on 4 vCPUs, summing to 60 s.", "r²SCAN+rVV10 relaxation, 2 runs (4 atoms, 4 steps): 10 s (144 k-points) and 16 s (108 k-points) on 4 vCPUs.", "r²SCAN+rVV10 relaxation (88 atoms, 2×2×2 k-mesh, 3 steps): 28 min on 16 vCPUs (Intel Xeon).", "r²SCAN+rVV10 single point with band energies, 6 runs (4 atoms): from 3 s (144 k-points, bands at 3 k-points) to 8 s (108 k-points, bands at 64 k-points) on 4 vCPUs, summing to 33 s.", "r²SCAN+rVV10 single point with band energies (88 atoms, 1 k-point, bands at 1 k-point): 2.7 min on 16 vCPUs (Intel Xeon).", "The learned potential PET-MAD, first guess at the structure, which DFT may not use (4 atoms): 12 s on 4 vCPUs (Intel Xeon).", "The learned potential PET-MAD, relaxations of the shaken end members, with the choice of their supercell (88 atoms): 26 s on 4 vCPUs (Intel Xeon).", "HSE06 single point with band energies, 4 runs (4 atoms, bands at 1 k-point): from 18 s (196 k-points) to 43 s (22 k-points) on 16 vCPUs (AMD EPYC), summing to 1.8 min.", "icet and the learned potential PET-MAD, search for a special quasirandom structure, and its relaxation to start DFT from (88 atoms): 29 s on 4 vCPUs (Intel Xeon).", "r²SCAN+rVV10+SOC single point with band energies, 2 runs (4 atoms, 22 k-points, bands at 1 k-point): 12 to 15 s each on 4 vCPUs (AMD EPYC).", "HSE06 single point with unfolded bands (88 atoms, 1 k-point, bands at 1 k-point): 12 min on 32 vCPUs (AMD EPYC).", "Together these used 15 vCPU-hours.", "Its runs, timed or not, include those on its pure end members."]}}